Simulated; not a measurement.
{"formula": "La3NiRh8", "space_group": "R-3m", "property": "electric field gradients and quadrupole couplings", "method": {"name": "r²SCAN", "program": "our DFT code", "known_error": "In our tests on 74 crystals, none a known magnet or with a U, 83 quadrupole couplings lay typically 10% from the measured ones, but small ones can be far off, and in four salts with nearly degenerate d orbitals Fe's Mössbauer splittings were mostly 1.6 to 3 times too large."}, "notes": ["The gradients are for atoms at rest. Vzz is the tensor's principal value of largest size. A coupling is the size of eQVzz/h, for the isotope's tabulated quadrupole moment Q (Stone, IAEA, INDC(NDS)-0833, 2021). A site's number counts its element's sites in the structure's order.", "The gradient at Ni is less sure than the known error says. In our repeats of gradients over 0.3 × 10²¹ V/m² that passed our other checks, our DFT code's and VASP's sizes differed by over a quarter at 17 of 48 sites of Ni and 12 of 44 of Ir, against 4% of all others.", "The gradients are those of the magnetic state, whose order, uneven filling of the orbitals or slight distortion can give a site a gradient or an asymmetry that the structure's symmetry forbids. Where it makes a site's atoms differ, the largest is given. An NQR line leaves out the hyperfine field of that order, which would split it."], "caution": "Some of these results are doubtful; see the notes after them.", "values": {"sites": {"La1": {"Vzz_1e21_V_per_m2": 13.9, "asymmetry": 0.0, "Vzz_axis": "along c", "isotope": "139La", "quadrupole_coupling_size_MHz": 69.0, "highest_NQR_line_MHz": 14.8}, "La2": {"Vzz_1e21_V_per_m2": 0.25, "asymmetry": 0.31, "Vzz_axis": "at 53° to its shortest bond (to Rh)", "isotope": "139La", "quadrupole_coupling_size_MHz": 1.23, "highest_NQR_line_MHz": 0.261}, "Ni": {"Vzz_1e21_V_per_m2": -2.32, "asymmetry": 0.09, "isotope": "61Ni", "quadrupole_coupling_size_MHz": 9.07, "highest_NQR_line_MHz": 4.54}, "Rh1": {"Vzz_1e21_V_per_m2": -0.61, "asymmetry": 0.3}, "Rh2": {"Vzz_1e21_V_per_m2": -5.15, "asymmetry": 0.41}}}, "structure": {"cell": {"a": 5.337, "c": 25.917}, "sites": [["La", "3a", 0, 0, 0], ["La", "6c", 0, 0, 0.1388], ["Ni", "3b", 0, 0, 0.5], ["Rh", "6c", 0, 0, 0.332], ["Rh", "18h", 0.1654, 0.8346, 0.4163]], "relaxed_in": "r²SCAN", "starting_structure": "a calculated one from the Open Quantum Materials Database"}, "ground_state": {"method": "r²SCAN", "program": "our DFT code", "energy_above_hull_meV_per_atom": 31, "magnetic_order": "antiferromagnetic"}, "notes_on_the_results": {"notes": ["At Ni, Rh1 and Rh2, a coarser mesh of k-points may change the gradient by up to a quarter, or by 0.04 × 10²¹ V/m² where it is small.", "The remaining notes are on the crystal's structure and ground state.", "Only some starts reach its moments, and DFT often gives such a metal moments that the real one lacks, so this one's may not be real."]}, "run_times": {"this_property": ["Our DFT code, r²SCAN single point with electric field gradients, 2 runs (24 atoms, spin-polarised): 2.1 min (240 k-points) and 3.6 min (432 k-points) on 16 vCPUs (AMD EPYC)."]}}